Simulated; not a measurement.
{"formula": "MnIrTe4", "space_group": "P2/m", "property": "one free layer's structure and bands, and the energy to peel it off the crystal", "method": {"name": "r²SCAN+rVV10", "program": "dft", "known_error": "Layers with moments or a Hubbard U are all but untested against measurement, and in our tests of r²SCAN+rVV10 on others its exfoliation energies lay within the wide scatter of measurements for three crystals and 35% under the one measurement for a fourth, and of gapless layers only graphene has been compared, whose work function it put 0.3 eV too low."}, "notes": ["Energies are for each Å² that the layer has in the crystal.", "The layer's values leave out spin–orbit coupling.", "The free layer keeps the order of spins that it has within the crystal, though the crystal as a whole is antiferromagnetic, and no other was tried.", "r²SCAN can give a metal moments that the real one lacks, so the layer's may be false, and so may the bands that it has with them.", "The shortest contact between the crystal's layers is Te–Te.", "The layer was relaxed with about 14 Å of vacuum between its images, keeping its symmetry, and wasn't tested for distortions or unstable vibrations. Its cell is converged to about 0.3% by its stress, with any steps made between relaxations in fixed cells.", "The space group and the ground state are the bulk crystal's, as are the sizes of the errors in the later notes, though their warnings about the method hold for the layer too.", "The remaining notes are on the crystal's structure and ground state.", "r²SCAN+rVV10 can give a metal moments that are too large, or that the real one lacks, and can choose the wrong order."], "caution": "Some of these results are doubtful; see the notes after them.", "structure": {"free_layer": {"layer_group_in_its_standard_setting": "p2/m11", "cell": {"a": 3.817, "b": 6.451, "gamma": 90.0}, "columns": ["element", "x", "y", "height_Å", "moment_within_its_sphere_μB"], "atoms": [["Mn", 0.0, 0.0, 0.0, 3.46], ["Ir", 0.5, 0.5, 0.0, -0.05], ["Te", 0.5, 0.8336, -1.564, -0.12], ["Te", 0.0, 0.3421, -1.542, -0.08], ["Te", 0.0, 0.6579, 1.542, -0.08], ["Te", 0.5, 0.1664, 1.564, -0.12]], "relaxed_in": "r²SCAN+rVV10"}, "bulk_crystal": {"cell": {"a": 5.558, "b": 3.984, "c": 6.875, "beta": 90.74}, "sites": [["Mn", "1a", 0, 0, 0], ["Ir", "1f", 0, 0.5, 0.5], ["Te", "2m", 0.2536, 0, 0.3483], ["Te", "2n", 0.2519, 0.5, 0.8306]], "relaxed_in": "r²SCAN+rVV10", "starting_structure": "a calculated one from the Alexandria database"}}, "values": {"exfoliation_energy_meV_per_Å2": 30.5, "exfoliation_energy_meV_per_atom": 139, "exfoliation_energy_without_relaxing_the_layer_meV_per_Å2": 39.7, "layer_band_gap_eV": 0.0, "layer_states_at_fermi_level_per_eV_per_atom": 0.46, "layer_work_function_eV": 5.02, "layer_magnetic_order": "ferromagnetic", "layer_net_moment_μB_per_formula_unit": 2.83, "layer_thickness_between_outermost_nuclei_Å": 3.13, "layer_strain_when_freed_percent": {"least": -6.2, "greatest": -4.2}, "layer_spacing_in_the_crystal_Å": 5.56, "shortest_contact_between_layers_Å": 3.42}, "ground_state": {"method": "r²SCAN+rVV10", "program": "dft", "energy_above_hull_meV_per_atom": 40, "magnetic_order": "antiferromagnetic"}, "notes_on_the_results": {"notes": ["The layer's energy falls unusually far as it relaxes. That may mean that its electrons have settled in another state than the crystal's, and then its values are false."]}, "run_times": {"this_property": ["r²SCAN+rVV10 single point, 13 runs (spin-polarised): from 13 s (6 atoms, 112 k-points, cell with vacuum) to 2.3 min (12 atoms, 672 k-points) on 16 vCPUs (AMD EPYC), summing to 19 min.", "r²SCAN+rVV10 relaxation in a fixed cell, 8 runs (6 atoms, 112 k-points, spin-polarised, cell with vacuum): from 15 s (5 steps) to 28 s (4 steps) on 16 vCPUs (AMD EPYC), summing to 2.7 min.", "r²SCAN+rVV10 single point with band energies (6 atoms, 135 k-points, bands at 161 k-points, spin-polarised, cell with vacuum): 23 s on 16 vCPUs (AMD EPYC).", "Together these used 5.9 vCPU-hours."]}}